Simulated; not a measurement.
{"formula": "Fe2NiGaN", "space_group": "P4/mmm", "property": "electric field gradients and quadrupole couplings", "method": {"name": "r²SCAN", "program": "our DFT code", "known_error": "In our tests on 74 crystals, none a known magnet or with a U, 83 quadrupole couplings lay typically 10% from the measured ones, but small ones can be far off, and in four salts with nearly degenerate d orbitals Fe's Mössbauer splittings were mostly 1.6 to 3 times too large."}, "notes": ["The gradients are for atoms at rest. Vzz is the tensor's principal value of largest size. A coupling is the size of eQVzz/h, for the isotope's tabulated quadrupole moment Q (Stone, IAEA, INDC(NDS)-0833, 2021).", "The gradient at Ni is less sure than the known error says. In our repeats of gradients over 0.3 × 10²¹ V/m² that passed our other checks, our DFT code's and VASP's sizes differed by over a quarter at 17 of 48 sites of Ni and 12 of 44 of Ir, against 4% of all others.", "The gradients are those of the magnetic state, whose order, uneven filling of the orbitals or slight distortion can give a site a gradient or an asymmetry that the structure's symmetry forbids. Where it makes a site's atoms differ, the largest is given. An NQR line leaves out the hyperfine field of that order, which would split it.", "The remaining notes are on the crystal's structure and ground state.", "r²SCAN can give a metal moments that are too large, or that the real one lacks, and can choose the wrong order."], "caution": "Some of these results are doubtful; see the notes after them.", "values": {"sites": {"Fe": {"Vzz_1e21_V_per_m2": -3.13, "asymmetry": 0.11}, "Ni": {"Vzz_1e21_V_per_m2": 3.37, "asymmetry": 0.0, "isotope": "61Ni", "quadrupole_coupling_size_MHz": 13.2, "highest_NQR_line_MHz": 6.61}, "Ga": {"Vzz_1e21_V_per_m2": -2.67, "asymmetry": 0.0, "Vzz_axis": "along c", "isotope": "69Ga", "quadrupole_coupling_size_MHz": 11.0, "highest_NQR_line_MHz": 5.51}, "N": {"Vzz_1e21_V_per_m2": 0.99, "asymmetry": 0.0, "isotope": "14N", "quadrupole_coupling_size_MHz": 0.49, "highest_NQR_line_MHz": 0.368}}}, "structure": {"cell": {"a": 3.805, "c": 3.76}, "sites": [["Fe", "2e", 0, 0.5, 0.5], ["Ni", "1a", 0, 0, 0], ["Ga", "1c", 0.5, 0.5, 0], ["N", "1b", 0, 0, 0.5]], "relaxed_in": "r²SCAN", "starting_structure": "a calculated one from the Alexandria database"}, "ground_state": {"method": "r²SCAN", "program": "our DFT code", "energy_above_hull_meV_per_atom": 152, "magnetic_order": "antiferromagnetic"}, "notes_on_the_results": {"notes": ["By Löwdin's projections, Ga's p orbital along the axis of Vzz holds 0.93 electrons, and the two across it 0.87 each on average. These counts move charge from anions to cations, so they compare only between sites with like neighbours, and to about 0.03 electron. In our tests an imbalance of under 0.2 electron followed the gradient poorly.", "At Fe, Ni and N, a coarser mesh of k-points may change the gradient by up to a quarter, or by 0.04 × 10²¹ V/m² where it is small."]}, "run_times": {"this_property": ["Our DFT code, r²SCAN single point with electric field gradients, 2 runs (5 atoms, spin-polarised): 34 s (3,380 k-points) and 64 s (6,750 k-points) on 16 vCPUs (AMD EPYC).", "Our DFT code, r²SCAN single point (5 atoms, 1,458 k-points, spin-polarised): 58 s on 4 vCPUs (AMD EPYC).", "Together these used 30 vCPU-minutes."]}}